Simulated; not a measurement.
{"formula": "CrRh2Te4", "space_group": "C2/m", "property": "phonon-limited electrical resistivity", "method": {"name": "Harmonic phonons and their coupling to each spin's electrons by linear response in PBEsol, without spin–orbit coupling, and then the Boltzmann equation with the spins held in the ground state's order, whose result our own script scales to the converged plasma energies", "program": "dft", "known_error": "It leaves out magnons and disorder of the spins, and in our tests it gave 0.24 to 0.79 times the measured resistivities of seven magnets that are ordered at 300 K, and Fe's current a polarisation of 21%, against 77% measured in a film (arXiv:2412.20531)."}, "notes": ["The mesh of phonons stands for a supercell 12 Å wide.", "The resistivity that is given without an axis is the inverse of the conductivity's mean over directions, any mean free path is a mean too, and each plasma energy a root mean square.", "Magnons and disorder of the spins are left out. They add to the resistivity and mix the two spins' currents, the more so the nearer the ordering temperature is, which isn't calculated here.", "A magnet's phonons are interpolated plainly, with no correction from the mesh for the Fermi surface, which can put λ a fifth or more off.", "These numbers are for spins that are held in order, which can itself make directions differ. If the real crystal orders only below 300 K, or not at all, then at 300 K its current isn't polarised, and any disordered moments may scatter more than the phonons do.", "It's in PBEsol since we don't run r²SCAN's linear response on magnets.", "The remaining notes are on the crystal's structure and ground state.", "A non-collinear magnetic order, of which none was calculated, may be lower.", "r²SCAN can give a metal moments that are too large, or that the real one lacks, and can choose the wrong order."], "caution": "Some of these results are doubtful; see the notes after them.", "structure": {"cell": {"a": 13.431, "b": 4.037, "c": 7.032, "beta": 120.96}, "sites": [["Cr", "2a", 0, 0, 0], ["Rh", "4i", 0.2529, 0, 0.2632], ["Te", "4i", 0.1334, 0, 0.4688], ["Te", "4i", 0.3666, 0, 0.0343]], "relaxed_in": "r²SCAN", "starting_structure": "a calculated one from the Materials Project"}, "values": {"resistivity_300K_microohm_cm": 85, "principal_resistivity_300K_microohm_cm": [60, 98, 120], "current_weighted_mean_free_path_300K_nm": 3.7, "size_of_the_currents_spin_polarisation_percent": 0, "carriers_by_spin": {"each": {"plasma_energy_eV": 1.7, "states_at_fermi_level_per_eV_per_atom": 0.26, "electron_phonon_coupling_lambda": 0.42, "transport_electron_phonon_coupling": 0.42}}}, "measured": ["Measured: resistivity 1000 μΩ cm (Cr3S4 type, 298 K)."], "ground_state": {"method": "r²SCAN", "program": "dft", "energy_above_hull_meV_per_atom": 12, "magnetic_order": "antiferromagnetic"}, "notes_on_the_results": {"notes": ["The values aren't for the structure given, but for the one to which it relaxes again in PBEsol, where its volume is 7.1% smaller and its cell's proportions change by 5%. The moments within its atoms' spheres are 24% below the ground state's.", "The two spins conduct alike along every direction, so the current isn't polarised.", "Any mean free path isn't scaled to the converged plasma energies, and its convergence wasn't checked. With an eighth of the points on the mesh for the Fermi surface, the resistivity differs by up to 20%. For any spin that carries much of the current, the full mesh's density of states is within 3% of the converged one. The phonons' own mesh wasn't refined. The phonons were calculated directly at none of the wavevectors that would double the magnetic cell, so an instability there could be missed."]}, "run_times": {"this_property": ["PBEsol single point (14 atoms, 36 k-points, spin-polarised): 18 s on 4 vCPUs (AMD EPYC).", "PBEsol single point (14 atoms, 288 k-points, spin-polarised): 21 s on 16 vCPUs (AMD EPYC).", "PBEsol relaxation, 2 runs (14 atoms, spin-polarised): 17 s (144 k-points, 4 steps) and 25 s (135 k-points, 7 steps) on 16 vCPUs (AMD EPYC).", "PBEsol DFPT electron–phonon coupling with its ground state and Boltzmann resistivity (14 atoms, 135 k-points, 5-point q-mesh, 2,560-point fine k- and q-mesh, spin-polarised): 4.7 h on 60 vCPUs (Intel Xeon).", "Together these used 279 vCPU-hours."]}}